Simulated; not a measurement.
{"formula": "Ti3BTe", "space_group": "P2_1/m", "property": "relaxed structure and formation energy", "method": {"name": "r²SCAN", "program": "dft", "known_error": "On compounds other than oxides and halides in our tests, it missed measured formation enthalpies by 0.06 eV per atom and volumes by 1.6% on average. Its competing phases and elements may have used any of our builds. Put on one zero, their energies agreed within 0.13 meV per atom in nine of ten, but about one magnetic run in fifty ended in another state."}, "notes": ["A learned potential took the relaxation's first steps, and DFT finished it. No distortion of lower symmetry was looked for, except any that an order of spins or orbitals brings, so the crystal may be unstable against one.", "The values with spin–orbit coupling rest on a further run, with no atom moved. All the others leave it out.", "The hull is built from a list of measured and predicted phases of these elements, in the same method. Most of those were relaxed by a learned potential and then loosely by DFT, which in a few left the potential's cell as it was.", "In our tests the cohesive energies of 22 transition metals missed by 0.4 eV per atom on average, and a compound carries its elements' errors in proportion.", "The states at the Fermi level are averaged over about 0.1 eV.", "A label such as Ti1 counts that element's sites, in the structure's order.", "Our list of phases has no other structure of this formula, so none was compared."], "structure": {"cell": {"a": 7.003, "b": 3.342, "c": 7.144, "beta": 113.67}, "sites": [["Ti", "2e", 0.017, 0.25, 0.2232], ["Ti", "2e", 0.3266, 0.25, 0.9113], ["Ti", "2e", 0.6938, 0.25, 0.4154], ["B", "2e", 0.0576, 0.25, 0.5654], ["Te", "2e", 0.6656, 0.25, 0.7887]], "relaxed_in": "r²SCAN", "before_relaxation": {"source": "a calculated one from the Alexandria database", "space_group": "P2_1/m", "cell": {"a": 7.046, "b": 3.339, "c": 7.17, "beta": 113.61}, "sites": [["Ti", "2e", 0.0179, 0.25, 0.2239], ["Ti", "2e", 0.3253, 0.25, 0.9095], ["Ti", "2e", 0.6943, 0.25, 0.4152], ["B", "2e", 0.0562, 0.25, 0.565], ["Te", "2e", 0.665, 0.25, 0.7887]]}}, "values": {"formation_energy_eV_per_atom": -0.625, "energy_above_hull_meV_per_atom": 87, "cohesive_energy_eV_per_atom": 5.13, "band_gap_eV": 0.0, "states_at_fermi_level_per_eV_per_atom": 0.65, "unenhanced_sommerfeld_coefficient_mJ_per_K2_per_mol_of_atoms": 1.53, "density_g_per_cm3": 6.11, "volume_Å3_per_atom": 15.32, "magnetic_order": "none", "formation_energy_with_spin_orbit_eV_per_atom": -0.62, "band_gap_with_spin_orbit_eV": 0.0, "states_at_fermi_level_with_spin_orbit_per_eV_per_atom": 0.65, "dimensions_of_bonding": 3, "is_polar": false, "nearest_neighbours_Å": {"B–B": 1.93, "Ti–B": 2.33, "Ti–Te": 2.7}, "neighbours": {"Ti1": "3 B (1 at 2.34 and 2 at 2.45 Å), 7 Ti at 2.77 to 3.34 Å and 3 Te (2 at 2.81 and 1 at 3.09 Å)", "Ti2": "1 B at 2.43 Å, 3 Te (2 at 2.70 and 1 at 2.84 Å) and 9 Ti (6 at 2.77 to 2.83 and 3 at 3.34 to 3.49 Å)", "Ti3": "3 B (1 at 2.33 and 2 at 2.38 Å), 3 Te (1 at 2.75 and 2 at 2.88 Å) and 8 Ti at 2.83 to 3.49 Å", "B": "2 B at 1.93 Å (120° apart) and 7 Ti at 2.33 to 2.45 Å", "Te": "9 Ti at 2.70 to 3.09 Å"}, "lowest_mixture_of_other_formulas": [{"formula": "Ti5Te4", "space_group": "I4/m", "share_of_atoms": 0.45, "formation_energy_eV_per_atom": -0.788, "structure_is_from": "the Materials Project"}, {"formula": "TiB", "space_group": "Pnma", "share_of_atoms": 0.4, "formation_energy_eV_per_atom": -0.893, "structure_is_from": "the Materials Project"}, {"formula": "Ti", "share_of_atoms": 0.15}], "energy_above_that_mixture_meV_per_atom": 87}, "notes_on_the_results": {"notes": ["Through its 3 Te, each Ti shares edges with 4 Ti, and corners with 16 Ti (Ti–Te–Ti 57 to 151°). That count leaves out B.", "The formation energy is relative to ω-Ti (lower in r²SCAN than its usual form), α-rhombohedral B and trigonal Te.", "No lower state came from starting with parallel or opposed spins."]}, "run_times": {"relaxation_and_ground_state": ["The learned potential PET-MAD, first guess at the structure, which DFT may not use (10 atoms): 14 s on 4 vCPUs (AMD EPYC).", "r²SCAN single point, 4 runs (10 atoms): from 11 s (240 k-points, light settings) to 13 s (210 k-points, light settings) on 4 vCPUs, summing to 47 s.", "r²SCAN single point, 9 runs: from 6 s (10 atoms, 210 k-points, spin-polarised, light settings) to 24 s (20 atoms, 120 k-points, spin-polarised, light settings) on 16 vCPUs, summing to 1.8 min.", "r²SCAN relaxation, 2 runs (10 atoms): 12 s (616 k-points, 5 steps) and 22 s (270 k-points, 7 steps) on 16 vCPUs (AMD EPYC).", "r²SCAN single point with band energies (10 atoms, 300 k-points, bands at 398 k-points): 21 s on 16 vCPUs (Intel Xeon).", "r²SCAN single point with density of states (10 atoms, 144 k-points, 1,152-point k-mesh for the density of states): 7 s on 16 vCPUs (AMD EPYC).", "r²SCAN+SOC single point with density of states (10 atoms, 144 k-points, 1,152-point k-mesh for the density of states): 20 s on 16 vCPUs (AMD EPYC).", "Together these used 55 vCPU-minutes."]}}